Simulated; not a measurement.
{"formula": "In3SbS2", "space_group": "Pmn2_1", "property": "optical response and colour of a metal", "method": {"name": "r²SCAN+rVV10", "program": "dft", "known_error": "In our tests on 21 metals, its reflectance near 633 nm missed the measured one by 4 percentage points in the median, but by 19 to 28 in copper, TiN and AuAl₂, and in an earlier test by 38 in VN."}, "notes": ["The spectrum is that of independent particles, without local fields or spin–orbit coupling. The free electrons' damping isn't calculated, but taken as 0.1 eV. The transitions between bands are smeared by 0.1 eV, and their lifetimes, which would smooth peaks and dips, are left out.", "A reflectance is a flat surface's at normal incidence, and the colour is that of its mirror reflection in daylight. They and ε are means over polarisations. The film is free-standing and has that mean ε, and the sunlight is AM1.5G. The sphere is far smaller than the wavelength, and a value for a range is a mean over photon energy.", "The lowest plasmon is taken as the first energy at which ε₁ rises through zero with an ε₂ under 2, or under 5 if that zero is sharp. The strongest peak of energy loss can lie far higher. Over 8 eV ε₁ often grazes zero, so the plasmon can be many eV wide, and another zero could have counted. Its energy hasn't been tested against measurement."], "values": {"unscreened_plasma_energy_of_free_electrons_eV": 4.67, "least_unscreened_plasma_energy_over_polarisations_eV": 3.13, "polarisation_of_plasmon_and_onset": "along a", "lowest_plasmon_eV": 14.55, "interband_onset_eV": null, "reflectance_percent": {"450 nm": 43, "550 nm": 45, "633 nm": 42, "650 nm": 42}, "permittivity_at_633_nm": {"ε1": 4.0, "ε2": 12}, "interband_ε2": {"0.5 eV": 22, "0.75 eV": 17, "1 eV": 13, "1.25 eV": 11, "1.5 eV": 14, "2 eV": 12, "3 eV": 13, "5 eV": 7.0}, "colour_CIELAB": {"L*": 72, "a*": -1, "b*": 1, "C*": 1}, "sunlight_absorbed_by_an_opaque_piece_percent": 48, "daylight_through_a_10_nm_film_percent": 32, "width_of_hyperbolic_range_eV": 0.0, "absorption_of_a_small_sphere_in_water_um2_per_um3": {"400 to 700 nm": 16, "700 to 1350 nm": 10}, "mean_interband_ε2_from_800_to_2500_nm": 15}, "structure": {"cell": {"a": 4.13, "b": 17.005, "c": 4.192}, "sites": [["In", "2a", 0, 0.0777, 0], ["In", "2a", 0, 0.4223, 0.0525], ["In", "2a", 0, 0.7422, 0.0868], ["Sb", "2a", 0, 0.2458, 0.091], ["S", "2a", 0, 0.5788, 0.0844], ["S", "2a", 0, 0.9282, 0.0879]], "relaxed_in": "r²SCAN+rVV10", "starting_structure": "a calculated one from the Alexandria database"}, "ground_state": {"method": "r²SCAN+rVV10", "program": "dft", "energy_above_hull_meV_per_atom": 101, "magnetic_order": "none"}, "notes_on_the_results": {"notes": ["The free electrons' plasma energy is 4.67 eV (5.4 along a, 3.1 along b and 5.2 along c). The plasmon is given for light polarised along a, where the crystal conducts best. That polarisation's ε₁ first rises through zero at 1.47 eV, but with an ε₂ of 7.4 that is too damped to count as a plasmon. The lowest zero that is sharp, or has little loss, is the plasmon at 14.55 eV.", "Up to 8 eV, the mean ε₂ of the transitions between bands has a local peak of 15 at 1.6 eV. For light polarised along a, the ε₂ of the transitions between bands is already over 1 at 0.3 eV, the lowest energy that is looked at, so no onset is given. A clear window, in which it stays under 1 just above the plasmon, is looked for only where the plasmon lies under 5 eV.", "At 633 nm, by axis, ε is 7.2 + 9.5i along a, −3.1 + 16i along b and 7.8 + 10i along c. Depending on the polarisation, it reflects 35% along a, 54% along b and 37% along c, a contrast of 19 points.", "Between 0.5 and 5 eV, a small sphere of it in water absorbs with its most prominent peak at 1.34 eV, where its cross-section for each volume is 17 μm² per μm³ and ε is −3.2 + 5.4i for the polarisation that absorbs most. By 5 eV that cross-section has risen further, to 74. The sphere's plasmon needs ε₁ near −3.5 and a small ε₂.", "From 0.79 eV to 1.46 eV, ε₁ is negative for one polarisation and positive for another, and that is the widest of several such stretches. But to count as hyperbolic it has to be larger in size than ε₂ in both, and no such range is 0.05 eV wide. Within that stretch it comes nearest at 1.36 eV, where ε is −2.6 + 7.0i along a, 9.6 + 23i along b and −2.4 + 5.4i along c."]}, "run_times": {"this_property": ["r²SCAN+rVV10 single point with independent-particle optics (12 atoms, 216 k-points, 82 empty bands): 12 min on 16 vCPUs (AMD EPYC)."]}}